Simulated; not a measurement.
{"formula": "Ba2PaO3N", "space_group": "Immm", "property": "refractive index and optical absorption", "method": {"name": "r²SCAN by independent particles, moved to HSE06's gap, without excitons, local fields, phonons or spin–orbit coupling", "program": "dft", "known_error": "In our tests on 54 crystals with direct gaps over 1.2 eV, it missed the refractive index measured below the gap by 3% on average, while Abbe numbers were about a quarter too high, and absorption near the edge was often only half the measured."}, "notes": ["If p, d or f levels of Pa form a band edge, spin–orbit coupling mixes them, which can brighten a weak or forbidden transition, though not one that parity forbids, and can shrink the spread between polarisations. r²SCAN misplaces the f levels of Pa, so the transitions from or to them are unreliable.", "The onsets share the error of HSE06's gap. In our three tests on gaps that end in an empty f level, HSE06 without spin–orbit coupling lay 0 to 1.1 eV above the measured optical gap.", "Coordinates of k are in the reciprocal axes of the conventional cell.", "The remaining notes are on the crystal's structure and ground state.", "Few compounds of Pa have been made, so a missing competing phase is likelier than usual.", "Where empty 5f levels set the gap, that in r²SCAN can be far narrower than a hybrid functional's, and we haven't tested it against measurement.", "With spin–orbit coupling a gap in r²SCAN is usually too narrow, so it needn't be nearer the real one than the gap without."], "caution": "Some of these results are doubtful; see the notes after them.", "values": {"refractive_index_at_long_wavelengths": 2.11, "electronic_permittivity": 4.45, "refractive_index_at_589_nm": 2.17, "refractive_index_at_589_nm_by_polarisation": {"along a": 2.28, "along b": 2.09, "along c": 2.14}, "birefringence_at_long_wavelengths": 0.162, "birefringence_at_589_nm": 0.186, "abbe_number": 24, "onset_of_direct_absorption_at_1_per_μm_eV": 3.79, "onset_above_band_gap_eV": 0.85, "onset_of_direct_absorption_at_10_per_μm_eV": 4.77, "direct_absorption_at_589_nm_per_μm": 0, "efficiency_of_an_ideal_solar_cell_0.5_μm_thick_by_direct_absorption_percent": 0.3}, "structure": {"cell": {"a": 4.38, "b": 4.467, "c": 13.599}, "sites": [["Ba", "4i", 0, 0, 0.3526], ["Pa", "2a", 0, 0, 0], ["O", "2d", 0.5, 0, 0.5], ["O", "4i", 0, 0, 0.1635], ["N", "2b", 0, 0.5, 0.5]], "relaxed_in": "r²SCAN", "starting_structure": "a calculated one from the Alexandria database"}, "ground_state": {"method": "r²SCAN", "program": "dft", "energy_above_hull_meV_per_atom": 0, "magnetic_order": "none"}, "notes_on_the_results": {"notes": ["Every transition is moved up by 0.94 eV, which makes the least direct gap 2.94 eV, as in HSE06. That is also its band gap.", "The transition across r²SCAN's least direct gap, at the zone-boundary point k = (0, 0, 1), is forbidden or nearly so: its Kane energy 2|p|²/m is under 0.01 eV. The first transition at that point whose mean Kane energy is 1 eV or more lies 2.21 eV higher.", "Direct absorption that is under 1 per μm, but can still matter in a thick piece, begins at the least direct gap of 2.94 eV.", "Some polarisation reaches 1 per μm at 3.75 eV, and at 4.43 eV all of them do, a spread of 0.68 eV. By axis, it is first reached at 4.12 eV along a, 3.75 eV along b and 4.41 eV along c. In between, the strongest absorption falls back to 0.81 per μm, at 4.05 eV.", "Up to 10 eV, the mean ε₂, smoothed by 0.1 eV, has peaks of 4.0 at 5.0 eV, 5.9 at 6.5 eV and 6.4 at 7.9 eV.", "Sunlight (AM1.5G) offers 2.2 mA/cm² above the band gap of 2.94 eV, of which a film 500 nm thick on a mirror, with no reflection at its front, absorbs 0.1. With only the radiative loss of a perfect absorber with that gap, a film's efficiency would be 0.3%.", "Spin–orbit coupling, which is left out, narrows the least direct gap by 0.19 eV, and may move the onsets by as much."]}, "run_times": {"this_property": ["HSE06 single point with band energies (7 atoms, 64 k-points, bands at 3 k-points): 28 s on 16 vCPUs (Intel Xeon).", "r²SCAN single point with independent-particle optics (7 atoms, 147 k-points, 77 bands, k·p interpolation between the k-points): 26 s on 4 vCPUs (Intel Xeon).", "r²SCAN single point with independent-particle optics (7 atoms, 147 k-points, 1 k-point for the optics, 34 empty bands): 8 s on 4 vCPUs (Intel Xeon).", "Together these used 9.7 vCPU-minutes."]}}